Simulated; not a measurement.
{"formula": "Sr2MgTeO6", "space_group": "Fm-3m", "property": "lattice thermal conductivity", "of": {"temperature_K": 300}, "method": {"name": "harmonic phonons by finite displacements in r²SCAN", "program": "Our DFT code for the forces and phonopy 4.13 for the interpolation, with our own scripts for the force constants and sums", "known_error": "In our tests of r²SCAN, 11 of 136 crystals with a measured structure had an imaginary mode, and in 7 crystals whose lowest mode was at 20i to 73i cm⁻¹, VASP's lay within 9 cm⁻¹ of it."}, "notes": ["The values leave out spin–orbit coupling.", "The remaining notes are on the crystal's structure and ground state.", "The gap in r²SCAN is typically 20 to 30% too narrow, by our tests."], "caution": "Some of these results are doubtful; see the notes after them.", "structure": {"cell": {"a": 7.922}, "sites": [["Sr", "8c", 0.25, 0.25, 0.25], ["Mg", "4a", 0, 0, 0], ["Te", "4b", 0.5, 0.5, 0.5], ["O", "24e", 0.2585, 0, 0]], "relaxed_in": "r²SCAN", "starting_structure": "a calculated one from the Open Quantum Materials Database"}, "values": {"conductivity_W_per_m_K": null}, "ground_state": {"method": "r²SCAN", "program": "our DFT code", "energy_above_hull_meV_per_atom": 0, "magnetic_order": "none"}, "notes_on_the_results": {"notes": ["No conductivity was calculated, since the Boltzmann equation needs every phonon to be real.", "There are imaginary modes at 3 of the 6 wavevectors that were calculated. The lowest calculated mode is 106i cm⁻¹ at Γ. It has 100% of its kinetic energy on O. O moves furthest. So the crystal would distort at 0 K, unless zero-point motion prevents it. Heat can make such a structure stable, which harmonic phonons can't show."]}, "run_times": {"this_property": ["Our DFT code, r²SCAN single point, 5 runs (10 atoms, 128 k-points): 6 to 20 s each on 4 vCPUs (AMD EPYC), summing to 83 s.", "Our DFT code, r²SCAN single point, 20 runs: from 7 s (20 atoms, 64 k-points) to 24 s (40 atoms, 32 k-points) on 16 vCPUs, summing to 5.2 min.", "Our DFT code, r²SCAN DFPT permittivity and Born charges with their ground state (10 atoms, 4×4×4 k-mesh, further k-points of its own for the field's response): 16 s on 4 vCPUs (AMD EPYC).", "phonopy, phonon spectrum and thermal properties from given force constants (10 atoms): 2 s on 4 vCPUs (Intel Xeon).", "phonopy, phonon density of states from given force constants (10 atoms): 3 s on 4 vCPUs (Intel Xeon).", "Together these used 91 vCPU-minutes."]}}